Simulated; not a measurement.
{"formula": "Mg2Mo3O8", "space_group": "P6_3mc", "property": "a calculation that gave no result", "of": {"calculation": "a search for hops in a learned potential", "settings": {"ion": "Mg", "by": "interstitial"}}, "method": {"name": "a search for hops in a learned potential, for the crystal as relaxed in r²SCAN+U (U = 2.7 eV on Mo)", "program": "UPET 0.3.1, and the DFT code"}, "notes": ["The remaining notes are on the crystal's structure and ground state.", "A real form can lie above another if it is made at high pressure or temperature. DFT can also misrank two forms, as r²SCAN puts rutile above anatase, and hcp Co above bcc.", "A U works against bonds between atoms of Mo or W, and favours moments in their place. There are such bonds in this crystal, whose energy above the hull may therefore be much too high, unless the competing phases have them too.", "In our tests on oxides, the gap in r²SCAN with a U missed measured ones by 0.5 eV on average, and was about as often too wide as too narrow."], "caution": "The crystal's structure or ground state is in some doubt; see the notes after the results.", "structure": {"cell": {"a": 5.762, "c": 10.334}, "sites": [["Mg", "2b", "1/3", "2/3", 0], ["Mg", "2b", "1/3", "2/3", 0.393], ["Mo", "6c", 0.1824, 0.8176, 0.6791], ["O", "2a", 0, 0, 0.0829], ["O", "2b", "1/3", "2/3", 0.8172], ["O", "6c", 0.1691, 0.8309, 0.2714], ["O", "6c", 0.4833, 0.5167, 0.5482]], "relaxed_in": "r²SCAN+U (U = 2.7 eV on Mo)", "starting_structure": "a calculated one from the Materials Project"}, "ground_state": {"method": "r²SCAN+U", "program": "dft", "energy_above_hull_meV_per_atom": 126, "magnetic_order": "none"}, "notes_on_the_results": {"notes": ["No barrier is given for interstitial Mg, since the search in the learned potential failed to reach the saddle of a hop that may decide the barrier, and a second search, in PET-OMat, gave no sound path either. So DFT had no sound path to calculate. The search ran in the learned potential PET-MAD, in a supercell of 78 atoms that repeats every 10.0 Å, with the crystal's lattice held. The interstitial and its saddles were then relaxed again in a cell of 234 atoms (14.4 Å), whose energies are given. The potential has no notion of charge. The interstitial can rest in several forms. Form A is at (0.00, 0.00, 0.40), with 4 O at 1.88 to 1.97 Å. Form B, which is 0.27 eV higher, is a pair of Mg atoms 3.27 Å apart that share one Mg1 site. Energies are counted from the interstitial's lowest form. The interstitial's lowest hops are one from form A to form B, in which 2 atoms move, but not in step, by 2.00 and 1.49 Å, with its saddle at 0.90 eV; one from form B to form B, in which 3 atoms move, but not in step, by 2.49, 2.00 and 2.00 Å, at 1.28 eV; one from form B to form B, in which 3 atoms move, but not in step, by 2.51, 2.00 and 2.00 Å, at 1.32 eV; one from form B to form B, in which 3 atoms move, but not in step, by 5.00, 2.00 and 2.00 Å, at 1.34 eV; one from form A to form B, in which 3 atoms move, but not in step, by 3.33, 2.91 and 2.00 Å, at 2.01 eV. Of 29 candidate hops, 11 were followed to a saddle. The search dropped 1 of the 29 beforehand, for lying over about 5 eV halfway or for sliding to another resting place. As the potential relaxes them, without DFT, the hops that it followed to a saddle cross the crystal in the ab plane at 0.90 eV, which is at best an upper limit. That figure doesn't count as a value. Halfway along, and roughly relaxed by the potential in the smaller cell, one hop whose saddle wasn't reached lies at 0.65 eV. The search broke down there, so that is no result. Its band had its highest image at 4.15 eV when given up, which is no result either. The search was then repeated with PET-OMat as the potential. As the potential relaxes them, without DFT, the hops that it followed to a saddle cross the crystal in the ab plane at 1.23 eV, which fails a check and may be far off. That figure doesn't count as a value. Halfway along, and roughly relaxed by the potential in the smaller cell, one hop whose saddle wasn't reached lies at 1.70 eV. The search broke down there, so that is no result. Every barrier, place, length and energy here, but the perfect crystal's, comes from structures that the learned potential relaxed and DFT didn't. Fixed settings of the search for hops, unless a run says otherwise: BFGS relaxes the defect's forms to 0.015 eV/Å or for 150 steps, whichever comes first. Each hop is first relaxed halfway along, in up to 5 of the roomiest ways past the atoms in between. Only hops that may bear on a barrier, and a few more, get a band, by one of those ways. Another way gets one only if its middle lies below that band's top, so a lower way can be missed. A band starts with 5 to 9 images between its ends, and has springs of 1 eV/Å² and the improved tangent. FIRE moves it to 0.3 eV/Å or for 25 steps, and then, with its top image climbing and looser limits for the others, to 0.04 eV/Å or for 80 steps. A band that passes a resting place is split there. A top image that hasn't settled is then moved on its own, by BFGS. A hop is given up if its ends relax to other places, if over 0.12 eV/Å is left on its top image, or if an atom jumps over 2.2 Å between images. In a larger cell BFGS relaxes each form and saddle to 0.01 eV/Å or for 110 steps, with a saddle kept from moving along its unstable mode, or along its band if none is found. It counts as lost there if its fastest atom's distance to one of its 4 nearest neighbours changes by over 0.3 Å. Any band still running 120 minutes into the search is stopped, and so is any relaxation at 180 minutes. Fixed settings of the denser bands in PET-MAD: up to 12 hops that still have no saddle, and may decide the easiest path or the barrier that was asked for, get such bands from two starts, and keep the lower. Those have 7 to 35 images between their ends, whatever number the run has set, and springs of 5 eV/Å². FIRE moves them whole for up to 250 steps, and only then do their top images climb, by BFGS. They are given up 220 minutes into the search, and in this potential the search's other two limits on time are 180 minutes longer than usual. Within one search, any second potential only recalculates the energies, with no atom moved, and its figures aren't given here.", "The remaining notes are on the crystal's structure and ground state.", "Another structure of this formula, one from our own calculations in space group P6_3mc too but with its atoms arranged differently, lies 58 meV per atom below the crystal."]}, "run_times": {"this_calculation": ["The learned potential PET-MAD, relaxations and nudged elastic bands for an interstitial's hops, then single points of the smaller cell in PET-OMat (79 atoms, at least 11 paths, minima and saddles relaxed again with 235 atoms): 4.8 h on 16 vCPUs (AMD EPYC).", "The learned potential PET-OMat, relaxations and nudged elastic bands for an interstitial's hops, then single points of the smaller cell in PET-MAD (79 atoms, at least 7 paths, minima and saddles relaxed again with 235 atoms): 4.3 h on 16 vCPUs (AMD EPYC).", "Together these used 145 vCPU-hours."]}}